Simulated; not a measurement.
{"formula": "NbCoIrAl", "space_group": "F-43m", "property": "Mössbauer parameters", "of": {"nucleus": "193Ir"}, "method": {"name": "r²SCAN", "program": "dft", "known_error": "In our tests its isomer shifts missed 7 measured ones by 0.12 mm/s on average, of a range of 2.5, but none was in an alloy."}, "notes": ["The parameters are for atoms at rest. They are calculated with harder PAW data than usual. Velocities are for the γ ray of 73 keV.", "The hyperfine field rests on the calculated magnetic order, leaves out its orbital and dipolar parts, which can be as large, and isn't given as a value. It has hardly been tested at this nucleus, and may be several times off.", "The isomer shift is against Ir metal, from the density at the nucleus by a straight line that is fitted to the measured shifts of 7 sites. So few sites make the known error itself unsure, and five of them are complex ions, which we calculated in salts of our own choice.", "The values leave out spin–orbit coupling.", "The remaining notes are on the crystal's structure and ground state.", "r²SCAN can give a metal moments that are too large, or that the real one lacks, and can choose the wrong order."], "values": {"sites": {"Ir": {"isomer_shift_mm_per_s": 1.2, "quadrupole_splitting_mm_per_s": 0, "contact_hyperfine_field_T": null}}}, "structure": {"cell": {"a": 6.128}, "sites": [["Nb", "4a", 0, 0, 0], ["Co", "4c", 0.25, 0.25, 0.25], ["Ir", "4d", 0.75, 0.75, 0.75], ["Al", "4b", 0.5, 0.5, 0.5]], "relaxed_in": "r²SCAN", "starting_structure": "a calculated one from the Open Quantum Materials Database"}, "ground_state": {"method": "r²SCAN", "program": "dft", "energy_above_hull_meV_per_atom": 0, "magnetic_order": "ferromagnetic"}, "notes_on_the_results": {"notes": ["At Ir the calculation gives a contact hyperfine field of +102.5 T, counted as positive along the crystal's net spin moment.", "By Löwdin's projections, Ir's d orbitals hold 7.98 electrons. These counts move charge from anions to cations, so they compare only between sites with like neighbours, and to about 0.03 electron."]}, "run_times": {"this_property": ["r²SCAN single point with electric field gradients (4 atoms, 26×26×26 k-mesh, spin-polarised, 800 eV cutoff): 97 s on 16 vCPUs (AMD EPYC).", "r²SCAN single point with electric field gradients (4 atoms, 19×19×19 k-mesh, spin-polarised, 800 eV cutoff): 3.2 min on 4 vCPUs (AMD EPYC).", "r²SCAN single point (4 atoms, 16×16×16 k-mesh, spin-polarised): 45 s on 4 vCPUs (AMD EPYC).", "Together these used 42 vCPU-minutes."]}}